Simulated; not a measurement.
{"formula": "Fe5Zn2Al", "space_group": "I4/mmm", "property": "magnetic moments under pressure", "method": {"name": "r²SCAN, from cells of slightly less and more volume with the shape and atoms relaxed, at 0 K", "program": "dft", "known_error": "In our tests of r²SCAN on three strongly magnetic metals, the net moment's fall with pressure was within 12% of the measured one in two of them, but three times too small in YFe₂, and in 29 crystals whose d ln m/d ln V was 1 or more, another meta-GGA found no magnetic order in half, and typically differed by a factor of two in the rest."}, "notes": ["The remaining notes are on the crystal's structure and ground state.", "r²SCAN puts the magnetic metals Cr, Fe and Co too low in energy beside many of their compounds, so one that has been made can seem unstable, most of all where that element is among its competing phases.", "r²SCAN can give a metal moments that are too large, or that the real one lacks, and can choose the wrong order."], "caution": "Some of these results are doubtful; see the notes after them.", "structure": {"cell": {"a": 3.575, "c": 15.489}, "sites": [["Fe", "2a", 0, 0, 0], ["Fe", "8g", 0, 0.5, 0.1242], ["Zn", "4e", 0, 0, 0.2476], ["Al", "2b", 0, 0, 0.5]], "relaxed_in": "r²SCAN", "starting_structure": "a calculated one from the Alexandria database"}, "values": {"log_moment_slope_with_log_volume": 0.51, "hydrostatic_bulk_modulus_GPa": 153}, "ground_state": {"method": "r²SCAN", "program": "dft", "energy_above_hull_meV_per_atom": 25, "magnetic_order": "ferromagnetic"}, "notes_on_the_results": {"notes": ["With 2% less and more volume (steps of 0.02 in ln V), and the shape and atoms relaxed, in the same magnetic order, the pressure changes by +3.22 and −2.89 GPa, which is a bulk modulus of 153 GPa. Each 1% of volume changes a by 0.31% and c by 0.38%.", "The integral of the spin density's size, which is 1.83 μB per atom, changes by −0.99% when squeezed and by +1.05% when stretched, so d ln m/d ln V is 0.51. The net moment changes by −0.073 and +0.088 μB per formula unit.", "Its elastic constants didn't settle whether the structure is mechanically stable, and these results are for it with its symmetry kept."]}, "run_times": {"this_property": ["r²SCAN relaxation in a fixed cell, 5 runs (8 atoms, 1,125 k-points, spin-polarised): from 14 s (2 steps) to 26 s (3 steps) on 16 vCPUs (Intel Xeon), summing to 1.8 min."]}}